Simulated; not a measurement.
{"formula": "K4Pu3ZrO12", "space_group": "Im-3m", "property": "refractive index and optical absorption", "method": {"name": "r²SCAN by independent particles, moved to HSE06's gap, without excitons, local fields, phonons or spin–orbit coupling", "program": "dft", "known_error": "We have no test on magnets, and in our tests on 54 other crystals with direct gaps over 1.2 eV, it missed the refractive index measured below the gap by 3% on average."}, "notes": ["Spin–orbit coupling, which is left out, splits a partly filled f shell, and may change the gap and this spectrum markedly.", "The onsets share the error of HSE06's gap. We have no test on such magnets, and in our tests on four magnetic dioxides of actinides HSE06 missed the measured gap by 0.3 eV on average.", "The remaining notes are on the crystal's structure and ground state.", "A partly filled 5f shell has several states in r²SCAN, and a calculation can end in one that is up to 0.1 eV per atom above the lowest, with another gap and another ranking of the magnetic orders.", "r²SCAN puts the filled 5f levels of plutonium too high and the empty ones too low, so the real gap may be much wider than r²SCAN's, as it was by 1.5 to 2 eV in our tests of three dioxides.", "r²SCAN can choose the wrong magnetic order, or give one to a crystal that really has none."], "caution": "Some of these results are doubtful; see the notes after them.", "values": {"refractive_index_at_long_wavelengths": 2.18, "electronic_permittivity": 4.76, "refractive_index_at_589_nm": 2.31, "abbe_number": null, "onset_of_direct_absorption_at_1_per_μm_eV": 2.76, "onset_above_band_gap_eV": 0.35, "onset_of_direct_absorption_at_10_per_μm_eV": 3.4, "direct_absorption_at_589_nm_per_μm": 0, "efficiency_of_an_ideal_solar_cell_0.5_μm_thick_by_direct_absorption_percent": 7.4}, "structure": {"cell": {"a": 8.43}, "sites": [["K", "8c", 0.25, 0.25, 0.25], ["Pu", "6b", 0, 0.5, 0.5], ["Zr", "2a", 0, 0, 0], ["O", "12d", 0.25, 0, 0.5], ["O", "12e", 0.2516, 0, 0]], "relaxed_in": "r²SCAN", "starting_structure": "a calculated one from the Alexandria database"}, "ground_state": {"method": "r²SCAN", "program": "dft", "energy_above_hull_meV_per_atom": 32, "magnetic_order": "antiferromagnetic"}, "notes_on_the_results": {"notes": ["Every transition is moved up by 1.57 eV, which makes the least direct gap 2.42 eV, as in HSE06. That is also its band gap, to within 0.02 eV. The calculated cell, of 40 atoms, is nearly 8 copies of a smaller one, whose bands it folds together, so the least direct gap here may be an indirect gap of that smaller cell.", "The transition across r²SCAN's least direct gap is forbidden or nearly so: its Kane energy 2|p|²/m is under 0.01 eV. No transition at that point up to 3.0 eV higher has a mean Kane energy of 1 eV.", "Direct absorption that is under 1 per μm, but can still matter in a thick piece, begins at the least direct gap of 2.42 eV.", "The polarisations' onsets lie close together: their spread, from where one reaches 1 per μm to where all do, is 0.02 eV.", "Up to 9 eV, the mean ε₂, smoothed by 0.1 eV, has 5 peaks, of which the lowest in energy and the most prominent are 0.93 at 2.9 eV, 4.2 at 4.7 eV, 6.3 at 6.4 eV and 4.7 at 8.0 eV.", "The mean index rises by 0.1311 from 656 to 486 nm, for an Abbe number of 10.0, which doesn't count, since the crystal absorbs at or near those wavelengths.", "Sunlight (AM1.5G) offers 7.3 mA/cm² above the band gap of 2.41 eV, of which a film 500 nm thick on a mirror, with no reflection at its front, absorbs 3.9. With only the radiative loss of a perfect absorber with that gap, a film's efficiency would be 7.4%. That is as uncertain as the absorption near the edge.", "The shift exceeds the gap that it corrects, so the strength of the absorption near the edge is uncertain. Where that absorption is strong, the index is uncertain too, even at long wavelengths. In a magnet one shift for all transitions is crude, and those within an ion's own shell, which colour many such crystals, are missing. Its magnetic order, with its orbitals, has less symmetry than the given structure, and so adds to any difference between polarisations. Domains, or warmth, would average that part out. With Pu, spin–orbit coupling could lower the edge by anything from almost nothing to about 1.2 eV, and no value from this spectrum is corrected for that. If p, d or f levels of Pu form a band edge, spin–orbit coupling mixes them, which can brighten a weak or forbidden transition, though not one that parity forbids. r²SCAN misplaces the f levels of Pu, so the transitions from or to them are unreliable.", "The order of its spins splits polarisations that the given structure makes alike, so the spread of the onsets is unsure, and the birefringence may owe something to that order.", "The remaining notes are on the crystal's structure and ground state.", "The ground state's moments on plutonium are the spins alone, without the orbital moments that spin–orbit coupling brings. The real moments on plutonium, and their order, may be quite different, or they may vanish.", "A distortion to a lower symmetry strains the crystal by up to 0.2% and shifts atoms by up to 0.08 Å, which is averaged out in the structure that is given."]}, "run_times": {"this_property": ["HSE06 single point with band energies, 2 runs (40 atoms, 18 k-points, bands at 5 k-points, spin-polarised): 62 to 77 min each on 32 vCPUs (Intel Xeon).", "PBEsol+U single point, 2 runs (40 atoms, 4 k-points, spin-polarised): 47 to 52 s each on 4 vCPUs (Intel Xeon).", "PBEsol+U search for the lowest filling of the orbitals (40 atoms, 4 k-points, spin-polarised, light settings): 9.1 min on 4 vCPUs (Intel Xeon).", "r²SCAN single point with independent-particle optics, 2 runs (40 atoms, 108 k-points, spin-polarised): 14 min (1 k-point for the optics, 134 empty bands) and 57 min (207 empty bands, k·p interpolation between the k-points) on 32 vCPUs (Intel Xeon).", "Together these used 112 vCPU-hours."]}}